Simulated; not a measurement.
{"formula": "C5H12CdCl3N", "space_group": "Cc", "property": "relaxed structure and formation energy", "method": {"name": "r²SCAN+rVV10", "program": "dft", "known_error": "On molecular and organic crystals with hydrogen in our tests, none with a Hubbard U, it put 14 formation energies 0.1 eV per atom below their measured enthalpies, and made volumes 5% too small, on average. Its competing phases and elements may have used any of our builds. Put on one zero, their energies agreed within 0.13 meV per atom in nine of ten, but about one magnetic run in fifty ended in another state."}, "notes": ["The hull is built from a list of measured and predicted phases of these elements, in the same method. Most of those were relaxed by a learned potential and then loosely by DFT, which in a few left the potential's cell as it was.", "The formation energy leaves out zero-point energy, which matters with so much hydrogen, and in our tests those of compounds rich in N–H bonds lay 0.06 to 0.19 eV per atom below their measured enthalpies.", "An organic compound can lie far above the hull and still keep, since its bonds change only over high barriers.", "The groups are judged by their atoms' distances, and leave out bonds to metals.", "A label such as H1 counts that element's sites, in the structure's order.", "The formation energy is relative to N₂ molecules, H₂ molecules, hcp Cd, graphite and Cl₂ molecules.", "The gap in r²SCAN+rVV10 is typically 20 to 30% too narrow, by our tests."], "caution": "Some of these results are doubtful; see the notes after them.", "structure": {"cell": {"a": 7.342, "b": 18.933, "c": 6.63, "beta": 94.51}, "sites": [["N", "4a", 0, 0.0873, 0.0084], ["H", "4a", 0.0281, 0.2566, 0.4326], ["H", "4a", 0.0224, 0.0749, 0.8616], ["H", "4a", 0.1267, 0.0885, 0.0869], ["H", "4a", 0.1496, 0.1931, 0.8883], ["H", "4a", 0.172, 0.1933, 0.3306], ["H", "4a", 0.1912, 0.2957, 0.0993], ["H", "4a", 0.2576, 0.2939, 0.746], ["H", "4a", 0.273, 0.3501, 0.4343], ["H", "4a", 0.3742, 0.3696, 0.8378], ["H", "4a", 0.4239, 0.453, 0.5634], ["H", "4a", 0.4531, 0.2599, 0.2988], ["H", "4a", 0.4552, 0.1899, 0.5999], ["Cd", "4a", 0.4639, -0.0003, 0.3587], ["C", "4a", 0.0218, 0.2159, 0.9333], ["C", "4a", 0.0478, 0.2248, 0.2987], ["C", "4a", 0.0603, 0.269, 0.1072], ["C", "4a", 0.3848, 0.3234, 0.7407], ["C", "4a", 0.4045, 0.3428, 0.5196], ["Cl", "4a", 0.2197, 0.4564, 0.1298], ["Cl", "4a", 0.2238, 0.0587, 0.5888], ["Cl", "4a", 0.4414, 0.1079, 0.1099]], "relaxed_in": "r²SCAN+rVV10", "before_relaxation": {"source": "a measured one from the Crystallography Open Database", "space_group": "Cc", "cell": {"a": 7.533, "b": 19.4, "c": 6.753, "beta": 93.47}, "sites": [["N", "4a", 0, 0.0868, 0], ["H", "4a", 0.002, 0.2532, 0.4047], ["H", "4a", 0.011, 0.0775, 0.8722], ["H", "4a", 0.1073, 0.0885, 0.0627], ["H", "4a", 0.1334, 0.1965, 0.8925], ["H", "4a", 0.1451, 0.2006, 0.3338], ["H", "4a", 0.1665, 0.2869, 0.1039], ["H", "4a", 0.2751, 0.3063, 0.7607], ["H", "4a", 0.2896, 0.3454, 0.4506], ["H", "4a", 0.4044, 0.3675, 0.822], ["H", "4a", 0.4358, 0.4461, 0.5535], ["H", "4a", 0.4578, 0.2642, 0.3199], ["H", "4a", 0.4606, 0.1982, 0.5962], ["Cd", "4a", 0.4673, 0.001, 0.3552], ["C", "4a", 0.0209, 0.2142, 0.9331], ["C", "4a", 0.0344, 0.224, 0.2961], ["C", "4a", 0.0499, 0.2658, 0.1058], ["C", "4a", 0.3907, 0.3263, 0.7411], ["C", "4a", 0.4077, 0.3441, 0.5199], ["Cl", "4a", 0.216, 0.4568, 0.1235], ["Cl", "4a", 0.232, 0.0568, 0.591], ["Cl", "4a", 0.4423, 0.1049, 0.1039]]}}, "values": {"formation_energy_eV_per_atom": -0.453, "energy_above_hull_meV_per_atom": 54, "cohesive_energy_eV_per_atom": 3.94, "band_gap_eV": 4.83, "gap_is_direct": true, "least_direct_gap_eV": 4.83, "density_g_per_cm3": 2.2, "volume_Å3_per_atom": 10.44, "magnetic_order": "none", "covalent_groups_of_non_metals_per_formula_unit": {"C5H12N": 1}, "dimensions_of_bonding": 1, "is_polar": true, "nearest_neighbours_Å": {"N–H": 1.03, "H–C": 1.09, "H–Cl": 2.33, "Cd–Cl": 2.63}, "neighbours": {"N": "3 H at 1.03 Å and 1 C at 1.50 Å", "H1, H4, H5, H6, H7, H8, H9, H11 and H12": "1 C at 1.09 to 1.10 Å", "H2, H3 and H10": "1 N at 1.03 Å, facing 1 Cl at 2.33 to 2.44 Å (N–H···Cl 152 to 169°)", "Cd": "6 Cl at 2.63 to 2.67 Å [CdCl₆ octahedron, angles 83 to 102°]", "C1, C2, C3 and C4": "2 H at 1.09 to 1.10 Å (107 to 108° apart) and 2 C at 1.53 to 1.54 Å (C–C–C 102 to 106°)", "C5": "1 H at 1.09 Å, 1 N at 1.50 Å and 2 C at 1.53 and 1.54 Å", "Cl1, Cl2 and Cl3": "1 H at 2.33 to 2.44 Å (bonded to another atom) and 2 Cd at 2.63 to 2.67 Å (Cd–Cl–Cd 77 to 78°)"}, "shortest_distances_of_other_pairs_Å": {"Cd–Cd": 3.31}, "lowest_mixture_of_other_formulas": [{"formula": "CH4", "space_group": "I-43m", "share_of_atoms": 0.455, "formation_energy_eV_per_atom": -0.258, "structure_is_from": "the Materials Project"}, {"formula": "NH4CdCl3", "space_group": "Pnma", "share_of_atoms": 0.409, "formation_energy_eV_per_atom": -0.954, "structure_is_from": "the Materials Project"}, {"formula": "C", "share_of_atoms": 0.136}], "energy_above_that_mixture_meV_per_atom": 54}, "measured": ["Measured at 233 K: a = 7.533 Å, b = 19.400 Å, c = 6.753 Å and β = 93.47° (Zhang et al., Inorganic Chemistry Frontiers, 2014; COD 4350743). The relaxed volume is 6.7% smaller. In the measured cell, the relaxed fractional coordinates put every atom but H within 0.10 Å of its measured place, and every H within 0.30 Å. A measured place of H is often rough, above all where it was found with X-rays, which hardly see H and put it too near the atom that it is bonded to.", "Measured: volume 11.19 Å³/atom (233 K, diffraction)."], "notes_on_the_results": {"notes": ["DFT reaches this structure both by itself and after a learned potential has taken the relaxation's first steps. No distortion of lower symmetry was looked for, except any that an order of spins or orbitals brings, so the crystal may be unstable against one.", "Its volume ends 7% smaller than in the measured structure from which it began. The calculation leaves out thermal and zero-point expansion.", "Through its 6 Cl, Cd shares faces with 2 Cd. That count leaves out N and C.", "The strongest bonds, judged by their lengths, form chains and separate C₅H₁₂N groups, and the shortest contact between those is H–H at 2.30 Å. That joins two of one kind of part, and not parts of different kinds. Between atoms other than H it is N–Cl at 3.23 Å.", "Learned potentials relaxed some other structures of this formula and put them higher, and DFT didn't calculate them, so one may still be lower. The nearest is in space group P2_1/c, and is estimated to lie about 25 meV per atom higher.", "The relaxed crystal is itself among the listed phases, and the Materials Project or the COD lists a sample in its space group.", "No moments survive from a start with parallel spins.", "The band gap is direct, at Γ."]}, "run_times": {"relaxation_and_ground_state": ["The learned potential PET-MAD, first guess at the structure, which DFT may not use (44 atoms): 17 s on 4 vCPUs (Intel Xeon).", "r²SCAN+rVV10 single point, 2 runs (44 atoms, 24 k-points, spin-polarised): 14 to 15 s each on 16 vCPUs (AMD EPYC).", "r²SCAN+rVV10 relaxation, 4 runs (44 atoms): from 11 s (20 k-points, 3 steps) to 29 s (24 k-points, 9 steps) on 16 vCPUs (AMD EPYC), summing to 85 s.", "r²SCAN+rVV10 single point with band energies, 2 runs (44 atoms, 24 k-points): 12 s (bands at 5 k-points) and 32 s (bands at 80 k-points) on 16 vCPUs (AMD EPYC).", "Together these used 43 vCPU-minutes."]}}